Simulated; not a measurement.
{"material": "amorphous Hf₆₄Si₂₀Zr₁₆ oxynitride with 12% N", "nominal_atomic_percent": {"Hf": 22.17, "N": 7.84, "O": 57.52, "Si": 6.93, "Zr": 5.54}, "how_its_cells_were_made": "The learned potential PET-MAD-S 1.6 cooled 6 melts of about 102 atoms (starting temperature 4300 to 4500 K) at 94 to 99 K/ps, with its pressure corrected to DFT's, to 45% of their starting temperature, and then to 300 K in a few ps. VASP, in r²SCAN+rVV10 without spin, then relaxed each glass's atoms and volume at 0 K. Springs kept the hot anions from pairing. So fast a quench leaves more disorder than a real glass has, and the composition may really crystallise or unmix.", "cell": "Number 5 of 6. One cell's values scatter about the glass's.", "atoms_in_the_cell": {"Hf": 22, "N": 8, "O": 58, "Si": 7, "Zr": 6}, "structure": {"method": "A learned potential's quench, last relaxed in r²SCAN+rVV10 by our DFT code.", "cubic_cell_side_angstrom": 10.766, "positions_angstrom": {"Hf": [[10.45, 3.76, 9.6], [8.74, 8.68, 5.53], [5.02, 2.95, 2.26], [4.66, 5.92, 6.87], [4.96, 8.98, 5.95], [1.56, 2.44, 1.62], [4.71, 8.78, 9.27], [2.93, 3.59, 4.91], [3.7, 6.75, 3.81], [8.83, 8.31, 1.95], [9.93, 0.53, 0.05], [6.53, 3.44, 5.33], [6.75, 3.04, 10.3], [10.16, 3.49, 4.88], [10.13, 7.34, 7.86], [3.83, 5.8, 0.34], [6.59, 5.7, 2.65], [7.86, 9.49, 9.14], [8.93, 3.11, 1.94], [4.46, 1.6, 7.46], [8.1, 4.95, 7.71], [1.03, 6.25, 5.31]], "N": [[7.1, 3.98, 1.75], [8.45, 6.61, 6.3], [5.31, 6.95, 10.14], [3.25, 9.43, 10.59], [10.61, 1.61, 5.71], [3.64, 8.79, 4.42], [8.63, 3.64, 6.24], [10.16, 5.58, 4.16]], "O": [[5.03, 0.22, 5.72], [8.84, 2.18, 3.77], [5.84, 2.18, 8.81], [1.59, 7.6, 3.86], [4.78, 6.48, 2.08], [5.29, 6.91, 5.11], [1.28, 6.44, 7.41], [1.33, 4.78, 9.53], [2.12, 4.22, 1.13], [10.68, 7.89, 5.91], [10.52, 7.41, 1.52], [6.26, 9.39, 8.02], [6.77, 9.11, 5.08], [0.79, 10.22, 10.58], [7.56, 4.87, 4.27], [10.51, 1.0, 2.01], [2.49, 1.99, 6.23], [6.95, 1.7, 6.3], [7.14, 5.03, 9.74], [2.28, 6.74, 1.39], [0.13, 2.63, 7.93], [6.27, 4.81, 6.92], [8.9, 0.49, 8.97], [4.27, 7.78, 7.48], [6.25, 9.87, 10.62], [5.92, 1.53, 0.95], [2.88, 1.03, 0.91], [8.99, 9.04, 7.5], [5.04, 4.48, 3.68], [8.47, 2.03, 0.38], [3.13, 2.56, 3.13], [8.67, 0.03, 5.49], [2.18, 9.5, 2.19], [7.97, 7.43, 9.32], [0.15, 7.96, 9.49], [1.11, 4.15, 5.7], [4.59, 3.24, 6.04], [8.88, 9.56, 0.36], [2.16, 5.22, 3.59], [3.88, 10.48, 8.17], [8.48, 3.15, 8.84], [1.22, 10.36, 4.4], [0.27, 3.37, 2.93], [4.73, 10.28, 2.03], [2.64, 6.99, 9.68], [4.82, 4.01, 0.47], [9.81, 5.47, 8.59], [9.52, 9.26, 3.61], [3.54, 5.1, 8.28], [0.57, 2.11, 10.55], [7.48, 6.86, 1.08], [10.05, 4.45, 0.83], [1.14, 0.28, 7.81], [3.11, 2.1, 8.81], [7.23, 10.39, 2.46], [3.15, 5.69, 5.6], [8.03, 7.13, 3.59], [6.05, 2.07, 3.78]], "Si": [[6.14, 10.69, 1.29], [1.05, 1.63, 6.93], [6.95, 6.58, 10.27], [8.63, 6.03, 4.72], [2.12, 9.17, 3.84], [3.31, 10.26, 1.28], [2.14, 5.82, 8.64]], "Zr": [[6.76, 0.37, 4.63], [2.34, 0.42, 9.42], [1.39, 8.24, 0.19], [8.9, 1.72, 7.17], [10.19, 0.41, 3.99], [0.74, 5.51, 2.12]]}}, "density": {"method": "The volume that VASP's r²SCAN+rVV10 gave after the learned potential's quench.", "known_error": "It was 4% from the measured density (root mean square) in 45 oxide glasses and dense films.", "g_per_cm3": 7.6}, "thermal_conductivity": {"method": "Calculated by the harmonic theory of Allen and Feldman, in r²SCAN+rVV10 without spin, by our plane-wave PAW DFT code. That relaxed the cell's atoms again at its volume, to 0.003 eV/Å, and found its force constants by perturbation theory, at 500 eV and Γ. They were interpolated to 4×4×4 wavevectors, with the long-ranged forces of the Born charges. A mode's diffusivity sums its couplings to the others by the heat flux, and we gave that sum's delta function a Gaussian's standard deviation of 1.2 meV, which is four spacings of the lower half of the modes. The modes have Bose–Einstein statistics, and the structure is frozen at every temperature. Anharmonicity, the long free paths of sound waves, any electrons' heat and a film's interfaces are left out.", "known_error": "It usually reads low, and it failed its check on films. For about 55 bulk oxide glasses at room temperature, it gave a median 0.8 of the measured value, and 0.65 to 1.1 for eight in ten. About a quarter of those were measured as diffusivities, which we multiplied by our own heat capacities. For 19 oxide and nitride films the median was 0.8 too, but that range was 0.5 to 1.6, and it predicted the changes between one laboratory's films no better than assuming none. In–Zn and In–Ga–Zn oxides read 0.45 to 0.75, and no oxide of Hf or Zr could be checked. Other temperatures are nearly unchecked, and the cold values can be much lower still, as Si₃N₄'s was at 100 K.", "cautions": ["Some of these results are doubtful; see the notes after them."], "at_300_k_w_per_m_k": 0.771, "along_x_y_and_z_at_300_k_w_per_m_k": [0.799, 0.742, 0.771], "by_temperature_w_per_m_k": {"100 K": 0.369, "150 K": 0.515, "200 K": 0.627, "250 K": 0.71, "300 K": 0.771, "400 K": 0.848, "500 K": 0.893, "600 K": 0.92}, "notes_on_the_results": {"cautions": ["In this cell, some interpolated modes away from Γ are imaginary, and are left out."]}}, "dielectric_response": {"method": "Perturbation theory in r²SCAN+rVV10 by our DFT code, on a shifted 2×2×2 mesh, with the ions' part from the harmonic modes at Γ. One soft mode can dominate that part in a cell.", "known_error": "These weren't themselves checked against measurements. In 356 oxide cells both constants were a median 2% above those of a method in VASP, whose static constant erred by about 25% against measured oxides. That one was 1.6 to 1.8 times too high for five of nine films with much La or Zr, and only 0.4 to 0.6 of the four highest measured constants, those of Nb₂O₅, SrTa₂O₆, LaLuO₃ and a bismuth borate.", "electronic_dielectric_constant": 4.35, "static_dielectric_constant": 19.3, "mean_born_charges_e": {"Hf": 4.9, "N": -2.83, "O": -2.41, "Si": 3.54, "Zr": 4.96}}, "run_times": ["r²SCAN+rVV10 relaxation, perturbation theory with a field and Allen–Feldman sums in our DFT code (101 atoms): 735 s on 16 vCPUs (AMD EPYC)."]}